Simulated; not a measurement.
{"formula": "SrAlSn2", "space_group": "P2_1/m", "property": "plasma frequency and Fermi velocity", "method": {"name": "r²SCAN", "program": "The DFT code and BoltzTraP2 26.3.1", "known_error": "In our tests on 28 metals, its plasma frequencies missed the measured ones by 13% in the median and were mostly too high, most of all in the magnets Fe and FeSn, at 1.7 and 2.6 times the measured."}, "notes": ["BoltzTraP2 interpolated the bands from 670 irreducible k-points. The sums over the Fermi surface are at 300 K, without spin–orbit coupling. The plasma frequency is Drude's, unscreened. All electrons are taken to have one mean free path λ, which isn't calculated. Correlations that make electrons heavier are left out."], "caution": "The crystal's structure or ground state is in some doubt; see the notes after the results.", "values": {"plasma_frequency_eV": 4.29, "rms_fermi_velocity_1e5_m_per_s": 9.94, "resistivity_times_mean_free_path_1e-16_ohm_m2": 30.9, "lowest_plasma_frequency_eV": 1.21, "highest_plasma_frequency_eV": 6.05, "resistivity_times_mean_free_path_along_best_axis_1e-16_ohm_m2": 16.9, "resistivity_times_mean_free_path_along_worst_axis_1e-16_ohm_m2": 153}, "structure": {"cell": {"a": 5.346, "b": 4.667, "c": 9.682, "beta": 105.75}, "sites": [["Sr", "2e", 0.0792, 0.25, 0.2122], ["Al", "2e", 0.3106, 0.25, 0.6431], ["Sn", "2e", 0.567, 0.25, 0.9257], ["Sn", "2e", 0.7498, 0.25, 0.5116]], "relaxed_in": "r²SCAN", "starting_structure": "a calculated one from the Alexandria database"}, "ground_state": {"method": "r²SCAN", "program": "dft", "energy_above_hull_meV_per_atom": 71, "magnetic_order": "none"}, "notes_on_the_results": {"notes": ["The plasma frequency is 6.05 eV along a, 4.14 along b and 1.21 normal to the ab plane, with a root mean square of 4.29. On their own k-mesh, these sums have 0.21 states per eV and atom at the Fermi level.", "The resistivity times λ is 16.9 × 10⁻¹⁶ Ω m² along a, 32.1 along b and 153 normal to the ab plane, with a harmonic mean of 30.9.", "The remaining notes are on the crystal's structure and ground state.", "The crystal's relaxation moved far from the starting structure."]}, "run_times": {"this_property": ["r²SCAN single point with band energies, 5 runs (8 atoms, 196 k-points): from 11 s (bands at 98 k-points) to 18 s (bands at 670 k-points) on 16 vCPUs (AMD EPYC), summing to 71 s.", "BoltzTraP2, band interpolation and Boltzmann transport, 3 runs (8 atoms): from 5 s (4 bands, 98 irreducible k-points) to 7 s (5 bands, 250 irreducible k-points) on 4 vCPUs (AMD EPYC), summing to 17 s.", "Together these used 20 vCPU-minutes."]}}